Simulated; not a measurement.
{"formula": "Sr6Au5Sb", "space_group": "Immm", "property": "relaxed structure and formation energy", "method": {"name": "r²SCAN", "program": "our DFT code", "known_error": "On alloys and other crystals with few anions or none in our tests, it missed measured formation enthalpies by 0.05 eV per atom and volumes by 1.5% on average. Its competing phases and elements may have used any of our builds. Put on one zero, their energies agreed within 0.13 meV per atom in nine of ten, but about one magnetic run in fifty ended in another state."}, "notes": ["A learned potential took the relaxation's first steps, and DFT finished it. No distortion of lower symmetry was looked for, except any that an order of spins or orbitals brings, so the crystal may be unstable against one.", "The values with spin–orbit coupling rest on a further run, with no atom moved. All the others leave it out. In our tests on six compounds, our DFT code and VASP differed by 0.01 eV per atom on average in the coupling's effect on the formation energy.", "The hull is built from a list of measured and predicted phases of these elements, in the same method. Most of those were relaxed by a learned potential and then loosely by DFT, which in a few left the potential's cell as it was.", "In our tests the cohesive energies of 22 transition metals missed by 0.4 eV per atom on average, and a compound carries its elements' errors in proportion.", "The states at the Fermi level are averaged over about 0.1 eV.", "A label such as Sr1 counts that element's sites, in the structure's order.", "The formation energy is relative to fcc Sr (ferromagnetic in r²SCAN, unlike the real metal; the moments lower that metal by about 8 meV per Sr atom), fcc Au and rhombohedral Sb.", "Our list of phases has no other structure of this formula, so none was compared."], "structure": {"cell": {"a": 5.409, "b": 7.749, "c": 16.458}, "sites": [["Sr", "4g", 0, 0.2449, 0], ["Sr", "8l", 0, 0.2518, 0.3319], ["Au", "2b", 0, 0.5, 0.5], ["Au", "4i", 0, 0, 0.1657], ["Au", "4j", 0.5, 0, 0.3274], ["Sb", "2c", 0.5, 0.5, 0]], "relaxed_in": "r²SCAN", "before_relaxation": {"source": "a calculated one from the Alexandria database", "space_group": "Immm", "cell": {"a": 5.457, "b": 7.795, "c": 16.549}, "sites": [["Sr", "4g", 0, 0.2456, 0], ["Sr", "8l", 0, 0.2517, 0.3318], ["Au", "2b", 0, 0.5, 0.5], ["Au", "4i", 0, 0, 0.1662], ["Au", "4j", 0.5, 0, 0.3296], ["Sb", "2c", 0.5, 0.5, 0]]}}, "values": {"formation_energy_eV_per_atom": -0.844, "energy_above_hull_meV_per_atom": 66, "cohesive_energy_eV_per_atom": 3.38, "band_gap_eV": 0.0, "states_at_fermi_level_per_eV_per_atom": 0.48, "unenhanced_sommerfeld_coefficient_mJ_per_K2_per_mol_of_atoms": 1.13, "density_g_per_cm3": 7.86, "volume_Å3_per_atom": 28.74, "magnetic_order": "none", "formation_energy_with_spin_orbit_eV_per_atom": -0.834, "band_gap_with_spin_orbit_eV": 0.0, "states_at_fermi_level_with_spin_orbit_per_eV_per_atom": 0.47, "dimensions_of_bonding": 3, "is_polar": false, "nearest_neighbours_Å": {"Sr–Au": 3.25, "Sr–Sb": 3.35}, "neighbours": {"Sr1": "6 Au (2 at 3.30, 2 at 3.32 and 2 at 3.46 Å), 2 Sb at 3.35 Å and 6 Sr (1 at 3.79, 4 at 3.87 and 1 at 3.95 Å)", "Sr2": "7 Au at 3.25 to 3.37 Å, 1 Sb at 3.39 Å and 6 Sr at 3.82 to 3.90 Å", "Au1": "8 Sr (4 at 3.30 and 4 at 3.37 Å)", "Au2": "8 Sr (6 at 3.32 and 2 at 3.36 Å)", "Au3": "8 Sr (2 at 3.25, 4 at 3.34 and 2 at 3.46 Å)", "Sb": "8 Sr (4 at 3.35 and 4 at 3.39 Å)"}, "shortest_distances_of_other_pairs_Å": {"Au–Au": 3.79, "Au–Sb": 3.87}, "lowest_mixture_of_other_formulas": [{"formula": "SrAu", "space_group": "P2_1/m", "share_of_atoms": 0.5, "formation_energy_eV_per_atom": -0.822, "structure_is_from": "the Materials Project"}, {"formula": "Sr3Au4", "space_group": "Immm", "share_of_atoms": 0.292, "formation_energy_eV_per_atom": -0.812, "structure_is_by_analogy": true}, {"formula": "Sr3Sb2", "space_group": "Pnma", "share_of_atoms": 0.208, "formation_energy_eV_per_atom": -1.26, "structure_is_by_analogy": true}], "energy_above_that_mixture_meV_per_atom": 66}, "notes_on_the_results": {"notes": ["No lower state came from starting with parallel or opposed spins."]}, "run_times": {"relaxation_and_ground_state": ["The learned potential PET-MAD, first guess at the structure, which DFT may not use (12 atoms): 12 s on 4 vCPUs (Intel Xeon).", "Our DFT code, r²SCAN single point, 3 runs (12 atoms): from 13 s (120 k-points, light settings) to 29 s (243 k-points) on 4 vCPUs (AMD EPYC), summing to 57 s.", "Our DFT code, r²SCAN single point, 8 runs (12 atoms, 120 k-points, spin-polarised, light settings): 8 to 15 s each on 16 vCPUs, summing to 91 s.", "Our DFT code, r²SCAN relaxation (12 atoms, 135 k-points, 4 steps): 13 s on 16 vCPUs (Intel Xeon).", "Our DFT code, r²SCAN single point with band energies (12 atoms, 135 k-points, bands at 110 k-points): 17 s on 16 vCPUs (AMD EPYC).", "Our DFT code, r²SCAN single point with density of states (12 atoms, 72 k-points, 576-point k-mesh for the density of states): 12 s on 16 vCPUs (AMD EPYC).", "Our DFT code, r²SCAN+SOC single point with density of states (12 atoms, 72 k-points, 576-point k-mesh for the density of states): 50 s on 16 vCPUs (AMD EPYC).", "Together these used 53 vCPU-minutes."]}}